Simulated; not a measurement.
{"formula": "Pb4FeSb6S14", "space_group": "P2_1/c", "property": "relaxed structure and ground state", "method": {"name": "r²SCAN0", "program": "dft", "in_general": "The crystal is relaxed with density functional theory in a plane-wave PAW code, using r²SCAN0, a hybrid of r²SCAN with a quarter of exact exchange, with spin. DFT starts from a learned potential's guess (PET-MAD or PET-OMat) where that lies near the starting structure, and from the starting structure too where the guess goes far. A few collinear magnetic orders are tried wherever a moment survives, and the relaxation keeps the starting symmetry unless such an order lowers it. All this is at 0 K, for perfectly ordered crystals, without zero-point energy, spin–orbit coupling, a Hubbard U or long-range dispersion forces. Here r²SCAN relaxes each crystal first and searches its magnetic orders. r²SCAN0 then relaxes it again on a coarser k-mesh, and its energy is corrected to the usual mesh by the change that r²SCAN shows between the two. In HSE06, where we tested it, that leaves an error of about 2 meV per atom in an insulator, and up to 20 in a metal. Where both functionals give a crystal no moments and a gap of over 0.15 eV, and r²SCAN shows that the coarser mesh displaces its structure, that is corrected in the same way.", "caveats": ["Spin–orbit coupling, which is left out, may narrow this gap. In our tests on 186 insulators with lead, pooled over methods from PBE and r²SCAN to hybrids and G₀W₀, it took 0.3 eV off the gap in the median, and up to 1.4."]}, "structure": {"cell": {"a": 4.149, "b": 19.352, "c": 15.628, "beta": 92.25}, "sites": [["Pb", "4e", 0.04, 0.1415, 0.1799], ["Pb", "4e", 0.0762, 0.2458, 0.4195], ["Fe", "2a", 0, 0, 0], ["Sb", "4e", 0.3341, 0.6604, 0.8781], ["Sb", "4e", 0.3469, 0.5557, 0.1057], ["Sb", "4e", 0.3794, 0.0563, 0.8151], ["S", "4e", 0.0098, 0.6017, 0.5865], ["S", "4e", 0.0291, 0.0091, 0.2863], ["S", "4e", 0.054, 0.1075, 0.4978], ["S", "4e", 0.1037, 0.2031, 0.7137], ["S", "4e", 0.4027, 0.7314, 0.4562], ["S", "4e", 0.4329, 0.6616, 0.1877], ["S", "4e", 0.4665, 0.5456, 0.4038]], "relaxed_in": "r²SCAN0", "starting_structure": "a measured one from the Crystallography Open Database", "before_relaxation": {"space_group": "P2_1/c", "cell": {"a": 4.024, "b": 19.074, "c": 15.737, "beta": 91.89}, "sites": [["Pb", "4e", 0.0362, 0.1406, 0.1823], ["Pb", "4e", 0.0585, 0.2398, 0.4253], ["Fe", "2a", 0, 0, 0], ["Sb", "4e", 0.3814, 0.6591, 0.87], ["Sb", "4e", 0.3819, 0.5488, 0.1042], ["Sb", "4e", 0.4109, 0.0633, 0.8198], ["S", "4e", 0.0126, 0.6063, 0.5812], ["S", "4e", 0.031, 0.0038, 0.2859], ["S", "4e", 0.0452, 0.1021, 0.503], ["S", "4e", 0.077, 0.2036, 0.7243], ["S", "4e", 0.4301, 0.7309, 0.4479], ["S", "4e", 0.4492, 0.6591, 0.1826], ["S", "4e", 0.4767, 0.5437, 0.4042]]}}, "values": {"volume_Å3_per_atom": 25.08, "density_g_per_cm3": 5.47, "formation_energy_eV_per_atom": -0.483, "band_gap_eV": 2.76, "least_direct_gap_eV": 3.07, "magnetic_order": "antiferromagnetic", "net_spin_moment_μB_per_formula_unit": 0.0, "largest_atomic_spin_moment_μB": 3.55}, "measured": ["Measured at an unlisted temperature: a = 4.024 Å, b = 19.074 Å, c = 15.737 Å and β = 91.89° (Léone et al., Solid State Sciences, 2003; COD 9012800). The relaxed volume is 3.9% larger. In the measured cell, the relaxed fractional coordinates put every atom within 0.24 Å of its measured place."], "notes_on_the_results": {"notes": ["Relaxed Pb₄FeSb₆S₁₄: space group P2_1/c, 50 atoms in the primitive cell, 25.08 Å³ per atom, 5.47 g/cm³", "Neighbours: Pb1 and Pb2 have 7 S at 2.87 to 3.37 Å [more S from 3.64 Å]. Fe has 6 S (2 at 2.39, 2 at 2.65 and 2 at 2.77 Å) [FeS₆ octahedron, uneven bonds, angles 80 to 100°]. Sb1 has 5 S (2 at 2.42 to 2.44, 2 at 2.77 to 2.91 and 1 at 3.30 Å, the nearest two 94° apart) [1 more S at 3.78 Å]. Sb2 and Sb3 have 5 S (3 at 2.43 to 2.60 and 2 at 3.04 to 3.23 Å) [more S from 3.43 Å]. S1 has 1 Fe at 2.39 Å, 2 Sb at 2.44 and 3.04 Å and 1 Pb at 2.97 Å. S2 has 4 Sb (2 at 2.51 to 2.60 and 2 at 3.17 to 3.23 Å, the nearest two 100° apart) and 1 Pb at 3.06 Å. S3 has 4 Sb (2 at 2.49 to 2.77 and 2 at 3.18 to 3.30 Å) and 1 Pb at 2.95 Å. S4 has 2 Sb at 2.42 and 2.91 Å and 2 Pb at 3.06 and 3.37 Å. S5 has 1 Sb at 2.44 Å and 3 Pb (1 at 2.87, 1 at 2.88 and 1 at 3.26 Å). S6 has 1 Sb at 2.44 Å and 4 Pb at 2.93 to 3.14 Å. S7 has 1 Sb at 2.43 Å, 2 Fe at 2.65 and 2.77 Å and 2 Pb at 3.06 and 3.09 Å. The shortest Fe–Sb distance is 3.52 Å, Sb–Sb 3.86 Å and Pb–Fe 3.92 Å.", "DFT ends in this structure both from the starting structure and from a learned potential's guess. Those two relaxations were in r²SCAN, from whose result r²SCAN0 went on.", "Formation energy: −0.483 eV per atom, from fcc Pb (space group Fm-3m), ferromagnetic bcc Fe (space group Im-3m), rhombohedral Sb (space group R-3m) and orthorhombic S₈ (space group Fddd).", "Magnetism: undecided, since r²SCAN0 can't rank its best parallel and opposed orders. The results here are for the one that is antiferromagnetic, with no net moment. Spins are parallel out to 8.30 Å, and opposed in 2/3 of the Fe–Fe pairs at 12.44 Å and in all at 13.01 Å. The spins form alternating (010) layers, 9.7 Å apart. The moments within atomic spheres, whose radii are about 0.4 of each atom's shortest bond and so grow with it, are Fe ±3.55, S7 ±0.04 μB. r²SCAN searched the magnetic orders from three collinear starts, and its best with opposed spins was then relaxed in r²SCAN0, as were parallel spins. In r²SCAN0 it lies 0.5 meV per Fe below them, which is too little to rank them. The order that can't be ranked against this one has a net moment. In r²SCAN itself, the best order with opposed spins lies 0.6 meV per Fe below parallel spins.", "r²SCAN had relaxed the crystal to 25.02 Å³ per atom.", "Band gap (r²SCAN0): 2.76 eV, indirect, from the zone-boundary point k = (0.5, 0, −0.5) to Γ. The least direct gap is 3.07 eV, at Γ. Spin–orbit coupling, which is left out, may narrow this gap. In our tests on 186 insulators with lead, pooled over methods from PBE and r²SCAN to hybrids and G₀W₀, it took 0.3 eV off the gap in the median, and up to 1.4. On this structure r²SCAN's gap is 0.76 eV, from a point near k = (0.3, 0.17, −0.11) to Γ, and its least direct gap is 1.03 eV. Here k is in the reciprocal axes of the conventional cell."]}, "run_times": {"this_calculation": ["The learned potential PET-OMat, first guess at the structure, which DFT may not use (50 atoms): 16 s on 4 vCPUs (AMD EPYC).", "r²SCAN single point, 11 runs (50 atoms): from 12 s (10 k-points, light settings) to 4.5 min (40 k-points, spin-polarised) on 16 vCPUs, summing to 15 min.", "r²SCAN relaxation, 4 runs (50 atoms, spin-polarised): from 84 s (40 k-points, 2 steps) to 5.5 min (16 k-points, 11 steps) on 16 vCPUs, summing to 13 min.", "r²SCAN0 single point, 3 runs (50 atoms, 4 k-points, spin-polarised): 2.7 to 5.2 min each on 32 vCPUs, summing to 11 min.", "PBEsol+U single point, 2 runs (50 atoms, 4 k-points, spin-polarised): 12 to 16 s each on 16 vCPUs (AMD EPYC).", "PBEsol+U single point, 2 runs (50 atoms, 4 k-points, spin-polarised): 2.6 to 4.7 min each on 4 vCPUs (Intel Xeon).", "PBEsol+U search for the lowest filling of the orbitals (50 atoms, 4 k-points, spin-polarised, light settings): 78 s on 16 vCPUs (AMD EPYC).", "PBEsol+U search for the lowest filling of the orbitals (50 atoms, 4 k-points, spin-polarised, light settings): 14 min on 4 vCPUs (Intel Xeon).", "r²SCAN0 single point, 2 runs (50 atoms, 4 k-points, spin-polarised): 24 to 45 min each on 32 vCPUs (AMD EPYC).", "r²SCAN0 relaxation, 2 runs (50 atoms, 4 k-points, spin-polarised, 9 steps): 8.0 to 11 min each on 32 vCPUs (AMD EPYC).", "r²SCAN single point with band energies, 2 runs (50 atoms, 40 k-points, spin-polarised): 1.9 min (bands at 22 k-points) and 2.9 min (bands at 87 k-points) on 16 vCPUs (AMD EPYC).", "r²SCAN0 single point with band energies (50 atoms, 4 k-points, bands at 5 k-points, spin-polarised): 5.5 min on 32 vCPUs (Intel Xeon).", "Together these used 66 vCPU-hours."]}}